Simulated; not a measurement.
{"formula": "ZnSe", "space_group": "F-43m", "property": "point defect", "of": {"defect": "interstitial Se"}, "method": {"name": "r²SCAN supercell at one k-point, searched from several starting structures in PBEsol, corrected for its size, and set against HSE06's band edges, with the energies of the states that are stable or nearly so from a larger supercell of 128 atoms", "program": "VASP 6.6.1, with our DFT code for the band edges and the permittivity, and pydefect 0.10.1 for the correction", "known_error": "This sort of defect wasn't checked systematically, but donors' levels deeper than 0.1 eV were 0.4 eV from measured ones on average, and anion vacancies' 0.6 eV; formation energies were 0.5 eV off for Schottky and Frenkel pairs, nearly all in halides, and a like calculation of neutral oxygen vacancies was 0.8 eV off; those tests had no larger supercell."}, "notes": ["Each charge's spin was chosen in PBEsol, at a k-point that splits degenerate levels, so a higher one may be the true one. Only the nearest neighbours are listed, so longer bonds may be left out. HSE06 often makes so wide a gap too narrow, by a few tenths of an eV or, in the widest, by over 2 eV, so levels may lie further from one edge or both than is given, and one just inside the true gap may be missed. The edges' error also passes into the formation energies of charged states, and of those with a shallow or localised carrier.", "The remaining notes are on the crystal's structure and ground state.", "The gap in r²SCAN is typically 20 to 30% too narrow, by our tests."], "caution": "Some of these results are doubtful; see the notes after them.", "values": {"host_band_gap_eV": 2.42, "stable_charges": [1, 0], "transition_levels": [{"charges": "+1/0", "above_valence_band_eV": 0.48, "below_conduction_band_eV": 1.93}], "formation_energy_with_fermi_level_at_valence_band_top_eV": {"+2": 2.17, "+1": 2.0, "0": 2.48}, "formation_energy_with_fermi_level_in_mid_gap_eV": 2.48, "growth_for_these_energies": {"favours_the_defect": "most", "chemical_potentials_from_elements_at_0_K_eV": {"Se": 0.0}, "in_equilibrium_with": ["elemental Se"]}, "opposite_growth": {"chemical_potentials_from_elements_at_0_K_eV": {"Se": -1.7}, "in_equilibrium_with": ["elemental Zn"], "adds_to_formation_energy_eV": 1.7}, "unpaired_electrons": {"+1": 1, "0": 0}, "capture_of_a_carrier": {"charge_before": 1, "captures": "electron", "zero_phonon_line_eV": 1.93, "relaxation_energy_eV": 0.24, "mean_phonon_energy_meV": 25, "huang_rhys_factor": 9.7, "classical_barrier_to_nonradiative_capture_eV": 2.96, "emission_peak_if_radiative_eV": 1.69, "emission_width_at_300_K_eV": 0.27}}, "structure": {"cell": {"a": 5.666}, "sites": [["Zn", "4a", 0, 0, 0], ["Se", "4c", 0.25, 0.25, 0.25]], "relaxed_in": "r²SCAN", "starting_structure": "a measured one from the Crystallography Open Database"}, "ground_state": {"method": "r²SCAN", "program": "our DFT code", "energy_above_hull_meV_per_atom": 0, "magnetic_order": "none"}, "notes_on_the_results": {"notes": ["Charges from +2 to −2 were calculated, in a supercell of 54 atoms whose images lie 12.0 Å apart. There, at one mean-value k-point, away from Γ, VASP relaxed 19 defect structures with PBEsol, and then, with r²SCAN, the best at each charge that the defect held. A relaxation stops, often at its first step in the second functional, once it is predicted to gain under 4 meV more in the first or 8 meV in the second, and that gain is counted. One that runs out of steps may have up to 50 meV left. The size correction (after Kumagai and Oba) uses a static permittivity of 9.5.", "Aligned by the mean electrostatic potential, HSE06's valence-band top lies 0.33 eV below r²SCAN's, and its conduction-band bottom 0.22 eV above r²SCAN's, whose gap is 1.86 eV with the supercell's settings. Unless it is said below, a deep level stays put while those edges move, so its depth changes by that edge's shift.", "With r²SCAN, VASP also relaxed the states that are stable or nearly so in a larger supercell, of 128 atoms whose images lie 16.0 Å apart, and corrected them likewise. That changed their energies by +0.13 eV at +2, +0.16 eV at +1 and +0.15 eV at 0. The results include those changes, while the structures, the relaxation that follows a capture and any other state's energy are the first cell's. Counting from the valence-band top, the first cell alone gave (+1/0) at 0.49 eV. A still larger cell might move the formation energy by up to as much again, either way.", "At a charge of 0, it has 3 Zn at 2.30 to 2.71 Å and 1 Se at 2.44 Å, and one Se atom has moved 1.1 Å away from it. At a charge of +1, with one unpaired electron and 67% of the atoms' spin on two Se, it has 1 Se at 2.35 Å and 3 Zn at 2.36 to 2.82 Å, and one Se atom has moved 1.1 Å away from it.", "At a charge of +2 it or the atoms near it can rearrange, but the best such structure that was found misses being stable by 0.18 eV where it comes nearest: it has 3 Se at 2.50 to 2.57 Å and 3 Zn at 2.63 to 2.74 Å.", "At a charge of +1 the defect can capture an electron from the conduction-band bottom, which frees 1.93 eV. The atoms then move, by 2.6 amu^½ Å in mass-weighted distance, and give 0.24 eV to phonons, so the emission peaks at 1.69 eV. Of that relaxation, 0.11 eV is the correction for the cell's size, mostly for the ions' polarisation beyond it. The motion and its forces are only those within the cell. By the forces that set off that motion, the phonons' mean energy is 25 meV, and so the Huang–Rhys factor is 9.7. That makes the band 0.18 eV wide at half its height in the cold, and 0.27 eV at 300 K. The two states' parabolas cross 3.0 eV up, which is the classical barrier to capture without light. Any error in HSE06's gap passes into these energies. Stiff modes rule the phonons' mean energy, so the Huang–Rhys factor is a lower bound. In our tests in GaN, this method's emission peaks were 0.15 to 0.9 eV too low.", "With the Fermi level at the valence-band top, the formation energy is 6.16 eV at a charge of −1 and 8.46 eV at −2. By these runs those charges are never stable, and in a larger cell the defect may not keep them."]}, "run_times": {"this_property": ["Our DFT code, r²SCAN single point (2 atoms, 6×6×6 k-mesh): 4 s on 4 vCPUs (Intel Xeon).", "Our DFT code, HSE06 single point (2 atoms, 6×6×6 k-mesh): 4 s on 16 vCPUs (Intel Xeon).", "Our DFT code, r²SCAN single point with band energies (2 atoms, 7×7×7 k-mesh, bands at 4 k-points): 4 s on 4 vCPUs (Intel Xeon).", "Our DFT code, r²SCAN DFPT Γ-point phonons, permittivity and Born charges with their ground state (2 atoms, 7×7×7 k-mesh, 10×10×10 k-mesh for the density and further k-points of its own for the field's response): 21 s on 4 vCPUs (Intel Xeon).", "pydefect, finite-size charge corrections, 20 runs: 1 to 3 s each on 4 vCPUs, summing to 43 s.", "Its runs, timed or not, include those on the perfect crystal, and any on an element, but not those behind its hull of competing phases."]}}